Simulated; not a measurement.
{"formula": "ZrTi3N4", "space_group": "Pm-3m", "property": "surface energy and work function", "of": {"face": "(1 1 0)", "termination": "half a plane of Ti2N2, with ZrTiN2 at 1.54 Å beneath it as cut"}, "method": {"name": "r²SCAN on a slab", "program": "dft", "known_error": "In our r²SCAN tests, work functions were 0.2 eV too low on average and up to 0.7 (37 faces of 16 crystals), and five elements' mean surface energies within 21% of measurement; compounds' are untested."}, "notes": ["The surface stress is rough: in our test on one face of a metal, it went from 0.8 to 1.9 N/m with the mesh and the thickness.", "The cut leaves half of one plane on each side, and a face that ends in a whole plane can have very different values.", "The cut breaks 30.0 Ti–Ti (3.07 Å), 22.5 Ti–N (2.17 Å), 22.5 Zr–Ti (3.07 Å) and 7.5 Zr–N (2.17 Å) bonds per nm², for the two new faces together.", "The slab is bare and stoichiometric. A learned potential (PET-OMat) chose its cut and starting positions, from which r²SCAN relaxed it. A reconstruction may have been missed, and no other thickness was tried."], "structure": {"cell": {"a": 4.343}, "sites": [["Zr", "1a", 0, 0, 0], ["Ti", "3c", 0, 0.5, 0.5], ["N", "1b", 0.5, 0.5, 0.5], ["N", "3d", 0.5, 0, 0]], "relaxed_in": "r²SCAN", "starting_structure": "an ordered model of a disordered alloy, made by putting other elements into a structure from the Materials Project or the Crystallography Open Database and relaxing it with the learned potential PET-OMat", "slab": {"atoms": 32, "thickness_A": 12.3, "surface_cell": {"a": 4.34, "b": 6.14, "gamma": 90.0}}}, "values": {"surface_energy_J_per_m2": 2.09, "work_function_eV": 2.87, "tensile_surface_stress_averaged_over_directions_N_per_m": 2.4, "outer_atoms_move_out_from_slab_middle_A": {"Ti": -0.32, "N": -0.09}}, "ground_state": {"method": "r²SCAN", "program": "dft", "energy_above_hull_meV_per_atom": 74, "magnetic_order": "none"}, "run_times": {"this_property": ["The learned potential PET-OMat, first guess at the structure, which DFT may not use (8 atoms): 8 s on 4 vCPUs (Intel Xeon).", "The learned potential PET-OMat, screening and relaxations of candidate slabs, 3 runs (at most 112 atoms): from 25 s to 47 s (both of those: 1 face) on 16 vCPUs, summing to 1.9 min.", "r²SCAN relaxation in a fixed cell, 3 runs (cell with vacuum): from 11 s (24 atoms, 81 k-points, 5 steps) to 68 s (48 atoms, 36 k-points, 7 steps) on 16 vCPUs (AMD EPYC), summing to 2.1 min.", "r²SCAN single point, 3 runs (cell with vacuum): from 12 s (24 atoms, 169 k-points) to 65 s (48 atoms, 78 k-points) on 16 vCPUs (AMD EPYC), summing to 2.0 min.", "r²SCAN single point, 3 runs (8 atoms): from 9 s (2,535 k-points) to 24 s (2,652 k-points) on 4 vCPUs (AMD EPYC), summing to 56 s.", "Together these used 1.7 vCPU-hours.", "These runs were for 3 cuts of its faces together."]}}